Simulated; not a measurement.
{"material": "amorphous Si₄₁N₃₀H₂₉ at 2.366 g/cm³", "family": "covalent amorphous films", "design": {"base": "Si", "second": "N", "second_percent": 30, "third": "H", "third_percent": 29, "fourth": null, "fourth_percent": 0, "packing": 94}, "nominal_atomic_percent": {"H": 29.0, "N": 30.0, "Si": 41.0}, "method": "One cell of this glass, which learned potentials quenched from the melt and DFT then relaxed. One cell's values scatter about the glass's. Springs hindered gas molecules from forming while it was hot, and where there is Si they also hinder any O from bonding to C or H. The density is an input. So fast a quench leaves far more dangling bonds than a real film has, and the composition may really crystallise or unmix. VASP then calculated the cells in r²SCAN+rVV10 at one k-point, without spin. A cell counts as relaxed if no force is over 0.15 eV/Å. A learned potential proposes how the ions follow a strain or a field, and directions in which it slides are pinned. That can leave one cell's modulus a fifth too high. The moduli are Voigt's averages, an upper bound. Neighbours are counted within 0.4 Å of the sum of their covalent radii but not across four-membered rings, and their means are over the atoms other than hydrogen. The mean bond length averages each kind of bond's median, and leaves out bonds to hydrogen. The formation energy is from the elements' crystals and molecules, whose runs had their own cutoff and k-meshes, with no correction. The electrons' responses are plain r²SCAN's. The spectrum is of independent electrons on a finer mesh, with the empty bands raised by HSE06's shift. The index is at 633 nm, from ε∞ in a finite field, with that spectrum's dispersion. A defect's absorption can pull a cell's index below √ε∞.", "check_against_measurements": {"summary": "Against measurements on deposited films, at their measured densities, this method's mean error, and its root-mean-square error in a change, were: Young's modulus 15% high and 31% (9 cases, and 4 with no value); index 31% high and 76% (10 cases, and 7 with no value); dielectric constant κ 4% low and 23% (13 cases, and 1 with no value). Over amorphous materials of all sorts, they were 1% high and 2% for 50 bond lengths, and 1% high and 13% for 53 coordination numbers. The index did no better than predicting no change. No formation energy or thermal conductivity was compared.", "properties": {"Young's modulus": {"bar": "missed, with an error in a change of 31%, against a bar of 22% and 143% for predicting no change", "least_change_taken_as_resolved": "37%"}, "dielectric constant κ": {"bar": "missed, with an error in a change of 23%, against a bar of 15% and 40% for predicting no change", "least_change_taken_as_resolved": "27%"}, "mean bond length": {"bar": "missed, with an error in a change of 2.7% among films, against a bar of 2% and 22% for predicting no change", "least_change_taken_as_resolved": "4%"}, "mean coordination number": {"bar": "missed, with an error in a change of 13% (15% among films), against a bar of 10% and 69% for predicting no change", "least_change_taken_as_resolved": "17%"}}, "failed": {"refractive index": "an error in a change of 76%, against a bar of 3.5% and 18% for predicting no change"}}, "atoms_in_the_cell": {"H": 37, "N": 37, "Si": 51}, "density_g_per_cm3": 2.366, "youngs_modulus_gpa": 130.287, "mean_coordination": 3.614, "mean_bond_length_angstrom": 1.877, "formation_energy_ev_per_atom": -0.5, "pressure_gpa": 0.891, "bulk_modulus_gpa": 85.198, "shear_modulus_gpa": 52.319, "failures": [], "structure_from_the_learned_potential": {"cubic_cell_side_angstrom": 11.174, "positions_angstrom": {"H": [[8.529, 8.866, 10.085], [9.737, 8.196, 0.95], [5.875, 1.001, 0.918], [1.095, 1.855, 8.139], [7.667, 7.225, 0.131], [6.652, 3.008, 4.908], [11.047, 5.256, 1.194], [8.937, 5.209, 0.228], [1.662, 0.18, 2.191], [11.035, 10.033, 1.449], [8.479, 6.822, 2.282], [5.19, 1.755, 5.942], [4.419, 8.54, 10.579], [4.028, 7.066, 5.84], [3.835, 2.816, 1.625], [10.389, 8.353, 8.836], [2.515, 4.879, 6.084], [0.701, 8.149, 0.849], [3.42, 2.981, 5.66], [10.122, 10.031, 10.448], [5.231, 4.672, 6.24], [8.285, 6.912, 9.044], [7.502, 4.834, 9.516], [5.059, 1.598, 10.332], [6.874, 5.462, 0.733], [7.129, 0.597, 4.509], [2.897, 1.343, 0.837], [0.439, 0.908, 6.045], [4.839, 8.316, 3.987], [10.612, 3.511, 9.901], [6.694, 7.221, 4.188], [8.624, 0.708, 3.154], [7.544, 1.432, 2.065], [10.47, 3.345, 6.9], [10.036, 1.408, 7.385], [0.39, 7.155, 9.939], [9.33, 1.447, 9.342]], "N": [[0.679, 10.421, 8.192], [5.399, 11.169, 7.761], [9.215, 2.711, 4.905], [7.729, 4.326, 6.821], [7.57, 1.485, 6.813], [2.787, 2.657, 9.829], [5.933, 5.976, 8.405], [9.539, 11.089, 5.358], [0.155, 4.605, 4.002], [1.092, 4.602, 8.256], [6.673, 8.838, 8.428], [9.908, 4.002, 9.348], [1.78, 7.148, 7.053], [10.986, 1.441, 3.212], [2.763, 0.339, 6.736], [9.316, 3.358, 2.268], [10.194, 5.885, 6.973], [3.205, 10.613, 9.494], [5.042, 4.288, 10.564], [3.444, 5.077, 8.55], [9.672, 0.954, 0.712], [5.527, 2.949, 8.202], [4.103, 9.084, 7.278], [10.687, 8.698, 6.335], [2.493, 9.159, 5.065], [0.995, 0.31, 10.727], [7.688, 7.068, 6.536], [0.168, 9.771, 3.717], [7.434, 0.003, 10.24], [8.916, 8.366, 4.341], [7.94, 2.822, 11.095], [8.986, 10.326, 7.972], [6.187, 3.455, 2.077], [6.534, 9.474, 5.601], [2.061, 5.07, 10.985], [8.837, 5.472, 4.44], [0.595, 2.765, 0.597]], "Si": [[9.707, 4.035, 3.872], [3.087, 8.107, 6.299], [1.151, 0.669, 7.29], [10.124, 9.509, 4.916], [4.607, 2.835, 9.721], [10.754, 10.876, 0.297], [4.177, 6.248, 1.897], [6.191, 10.89, 0.271], [8.981, 0.503, 6.922], [6.379, 10.553, 4.183], [0.634, 6.383, 4.071], [10.635, 4.433, 7.857], [1.308, 8.063, 10.665], [2.266, 5.505, 7.375], [4.118, 9.974, 10.878], [0.949, 0.169, 3.497], [4.666, 5.711, 9.565], [10.486, 2.156, 1.665], [7.139, 7.192, 8.172], [8.63, 5.675, 6.189], [7.882, 9.841, 9.203], [4.996, 8.283, 2.515], [7.407, 8.052, 5.168], [5.77, 9.574, 7.159], [10.484, 9.432, 7.869], [8.542, 4.272, 10.329], [1.592, 8.694, 3.601], [8.567, 1.305, 10.574], [3.75, 10.675, 7.873], [4.365, 0.251, 3.444], [5.888, 1.532, 7.221], [5.64, 4.691, 0.971], [1.531, 10.231, 9.688], [7.73, 2.811, 1.647], [3.011, 5.866, 3.852], [1.074, 4.397, 1.028], [4.797, 2.564, 2.729], [6.065, 4.489, 7.448], [3.576, 3.656, 4.358], [7.799, 2.897, 5.836], [0.161, 7.091, 6.324], [3.315, 9.778, 2.0], [1.873, 1.755, 11.048], [9.546, 1.178, 4.163], [2.695, 10.935, 5.062], [3.045, 6.564, 11.096], [6.894, 9.563, 2.084], [1.627, 4.046, 3.219], [2.223, 4.25, 9.484], [9.532, 6.894, 3.65], [8.309, 7.965, 1.225]]}}, "structure_relaxed_by_dft": {"cubic_cell_side_angstrom": 11.174, "positions_angstrom": {"H": [[8.539, 8.859, 10.097], [9.733, 8.184, 0.941], [5.835, 1.026, 0.914], [1.099, 1.858, 8.162], [7.617, 7.252, 0.115], [6.621, 3.012, 4.928], [11.049, 5.255, 1.163], [8.901, 5.219, 0.32], [1.657, 0.247, 2.183], [11.022, 10.026, 1.494], [8.446, 6.781, 2.269], [5.182, 1.764, 5.942], [4.478, 8.531, 10.566], [4.12, 7.037, 5.906], [3.815, 2.765, 1.576], [10.379, 8.361, 8.87], [2.557, 4.854, 6.071], [0.592, 8.054, 0.687], [3.383, 2.982, 5.668], [10.102, 9.988, 10.49], [5.206, 4.715, 6.255], [8.327, 6.919, 9.034], [7.499, 4.896, 9.56], [5.082, 1.599, 10.357], [6.865, 5.463, 0.782], [7.117, 0.622, 4.522], [2.916, 1.291, 0.831], [0.42, 0.915, 6.039], [4.858, 8.31, 3.999], [10.661, 3.67, 9.986], [6.692, 7.228, 4.163], [8.604, 0.704, 3.151], [7.529, 1.392, 2.03], [10.389, 3.324, 6.967], [10.038, 1.417, 7.391], [0.526, 7.111, 9.696], [9.307, 1.482, 9.305]], "N": [[0.668, 10.435, 8.196], [5.397, 11.17, 7.763], [9.201, 2.714, 4.901], [7.723, 4.333, 6.823], [7.567, 1.496, 6.823], [2.799, 2.649, 9.844], [5.943, 5.987, 8.431], [9.52, 11.088, 5.365], [0.139, 4.606, 3.975], [1.1, 4.574, 8.23], [6.687, 8.84, 8.426], [9.934, 4.108, 9.414], [1.796, 7.125, 7.013], [10.978, 1.455, 3.226], [2.742, 0.311, 6.729], [9.289, 3.337, 2.272], [10.21, 5.877, 6.951], [3.206, 10.592, 9.493], [5.045, 4.296, 10.571], [3.447, 5.069, 8.544], [9.683, 0.967, 0.695], [5.524, 2.956, 8.207], [4.109, 9.087, 7.259], [10.685, 8.701, 6.339], [2.519, 9.144, 5.036], [0.984, 0.289, 10.735], [7.679, 7.06, 6.528], [0.182, 9.81, 3.731], [7.431, 0.01, 10.26], [8.935, 8.356, 4.335], [7.948, 2.839, 11.091], [8.988, 10.334, 7.989], [6.153, 3.414, 2.06], [6.549, 9.478, 5.599], [2.077, 5.064, 10.975], [8.838, 5.476, 4.438], [0.617, 2.765, 0.614]], "Si": [[9.701, 4.032, 3.864], [3.125, 8.081, 6.266], [1.145, 0.683, 7.289], [10.131, 9.518, 4.915], [4.618, 2.834, 9.737], [10.743, 10.855, 0.324], [4.145, 6.251, 1.927], [6.179, 10.909, 0.297], [8.976, 0.509, 6.933], [6.398, 10.562, 4.187], [0.665, 6.396, 4.009], [10.627, 4.444, 7.879], [1.318, 8.018, 10.559], [2.282, 5.483, 7.355], [4.125, 9.953, 10.878], [0.964, 0.203, 3.496], [4.66, 5.71, 9.568], [10.485, 2.164, 1.67], [7.159, 7.196, 8.177], [8.634, 5.67, 6.185], [7.884, 9.843, 9.222], [4.976, 8.29, 2.519], [7.413, 8.046, 5.157], [5.773, 9.575, 7.158], [10.482, 9.43, 7.878], [8.543, 4.321, 10.375], [1.57, 8.679, 3.591], [8.571, 1.323, 10.561], [3.745, 10.665, 7.866], [4.38, 0.219, 3.422], [5.877, 1.533, 7.224], [5.616, 4.694, 0.998], [1.526, 10.225, 9.683], [7.707, 2.789, 1.645], [3.058, 5.881, 3.939], [1.097, 4.408, 1.042], [4.74, 2.542, 2.718], [6.052, 4.509, 7.449], [3.586, 3.649, 4.362], [7.792, 2.905, 5.836], [0.172, 7.094, 6.281], [3.286, 9.759, 1.99], [1.878, 1.731, 11.065], [9.53, 1.176, 4.161], [2.736, 10.92, 5.052], [3.057, 6.562, 11.096], [6.894, 9.548, 2.103], [1.639, 4.098, 3.227], [2.227, 4.235, 9.473], [9.545, 6.885, 3.648], [8.303, 7.946, 1.226]]}}, "run_times": ["melt and quenches on learned NEPs in LAMMPS, and an anneal on PET-MAD-S 1.6, 6 runs (125 to 126 atoms): 5,093 to 6,579 s each on 4 vCPUs (AMD EPYC).", "r²SCAN+rVV10 relaxation in VASP, 6 runs (125 to 126 atoms): 405 to 4,115 s each on 16 vCPUs (AMD EPYC).", "r²SCAN response to a field in VASP, 4 runs (125 to 126 atoms): 969 to 1,302 s each on 16 vCPUs (AMD EPYC, Intel Xeon).", "r²SCAN+rVV10 force constants in VASP, 4 runs (125 to 126 atoms): 725 to 873 s each on 16 vCPUs (AMD EPYC, Intel Xeon).", "r²SCAN+rVV10 elastic constants in VASP, 6 runs (125 to 126 atoms): 729 to 1,375 s each on 16 vCPUs (AMD EPYC, Intel Xeon).", "HSE06 levels in VASP, 4 runs (125 to 126 atoms): 118 to 181 s each on 16 vCPUs (AMD EPYC, Intel Xeon).", "r²SCAN optical spectrum in VASP, 4 runs (125 to 126 atoms): 487 to 755 s each on 16 vCPUs (AMD EPYC)."]}